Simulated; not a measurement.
{"formula": "MoNi14Ge", "space_group": "P4/mmm", "property": "altermagnetism and spin splitting", "method": {"name": "r²SCAN", "program": "dft", "known_error": "Its classing of a given order agreed with a second analysis for all 137 antiferromagnets in our tests, so it is as sure as the calculated order and structure."}, "notes": ["The remaining notes are on the crystal's structure and ground state.", "r²SCAN can give a metal moments that are too large, or that the real one lacks, and can choose the wrong order."], "caution": "The crystal's structure or ground state is in some doubt; see the notes after the results.", "structure": {"cell": {"a": 4.994, "c": 7.014}, "sites": [["Mo", "1a", 0, 0, 0], ["Ni", "1b", 0, 0, 0.5], ["Ni", "1d", 0.5, 0.5, 0.5], ["Ni", "2e", 0, 0.5, 0.5], ["Ni", "2f", 0, 0.5, 0], ["Ni", "8r", 0.2507, 0.2507, 0.2546], ["Ge", "1c", 0.5, 0.5, 0]], "relaxed_in": "r²SCAN", "starting_structure": "a calculated one from the Alexandria database"}, "values": {"is_altermagnet": false, "largest_spin_moment_within_a_sphere_μB": 0.95}, "ground_state": {"method": "r²SCAN", "program": "dft", "energy_above_hull_meV_per_atom": 51, "magnetic_order": "antiferromagnetic", "kind_of_order_is_decided_in_this_method": false}, "notes_on_the_results": {"notes": ["In the calculated order, spins are parallel out to 3.53 Å, and opposed in all of the Ni5–Ni5 pairs at 3.57 Å and in none at 4.25 Å. An element's sites are numbered as they come in the structure. The real crystal's pattern can be another.", "It isn't an altermagnet, since a translation takes one spin's atoms to the other's, which makes the two spins' bands the same at every k-point. None of the orders that were searched is one.", "The remaining notes are on the crystal's structure and ground state.", "The magnetic order is undecided, since the lowest states are too close to rank with confidence."]}}